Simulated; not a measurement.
{"formula": "HfZrMnCu", "space_group": "F-43m", "property": "magnetic ground state among collinear orders", "method": {"name": "r²SCAN", "program": "dft", "known_error": "On metals of V to Ni other than oxides and halides in our tests, it told rightly whether a magnet has a net moment or is an antiferromagnet in 82 of 96, made strong magnets' net moments 14% too large on average, and gave moments to 13 of 22 that have no magnetic order. Its competing phases and elements may have used any of our builds. Put on one zero, their energies agreed within 0.13 meV per atom in nine of ten, but about one magnetic run in fifty ended in another state."}, "notes": ["The values leave out spin–orbit coupling."], "structure": {"cell": {"a": 6.392}, "sites": [["Hf", "4a", 0, 0, 0], ["Zr", "4b", 0.5, 0.5, 0.5], ["Mn", "4c", 0.25, 0.25, 0.25], ["Cu", "4d", 0.75, 0.75, 0.75]], "relaxed_in": "r²SCAN", "starting_structure": "a calculated one from the Alexandria database"}, "values": {"magnetic_order": "none", "kind_of_order_is_decided_in_this_method": true, "net_moment_μB_per_formula_unit": 0.0}, "ground_state": {"method": "r²SCAN", "program": "dft", "energy_above_hull_meV_per_atom": 151}, "notes_on_the_results": {"notes": ["This is the lowest state found from five collinear starts. With the two compared states relaxed and with the full k-points, this state lies 34 meV per Mn below parallel spins."]}}